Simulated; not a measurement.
{"formula": "Rb2PdBr2Cl2", "space_group": "Pmm2", "property": "spin–orbit splittings at the band edges", "method": {"name": "r²SCAN with spin–orbit coupling", "program": "dft", "known_error": "In our tests on 11 semiconductors with no atom heavier than tellurium, r²SCAN's split-off energies were typically 5% under the measured ones (in Carrier and Wei, arXiv:cond-mat/0403409), while its gaps are usually too narrow, and its spin splittings have had only one test against measurement (Sakano et al., arXiv:1205.3005)."}, "notes": ["The bands, and so the gap, were made self-consistent with spin–orbit coupling, with no atom moved.", "Coordinates of k are in the reciprocal axes of the conventional cell.", "The remaining notes are on the crystal's structure and ground state.", "In our tests on compounds of Rh, Ir, Pd, Pt or Au with oxygen or a halogen, the gap in r²SCAN+rVV10 was typically 30 to 50% narrower than HSE06's, which may itself be too wide."], "caution": "Some of these results are doubtful; see the notes after them.", "values": {"r²SCAN_gap_without_the_coupling_eV": 1.65, "r²SCAN_gap_with_the_coupling_eV": 1.55, "valence_top_at": "near k = (0, 0.42, 0.5)", "conduction_bottom_at": "zone-boundary point k = (0, 0.5, 0.5)", "valence_spin_splitting_meV": 13, "valence_spin_splitting_coefficient_α_eV_Å": 0.09, "conduction_spin_splitting_meV": 0, "conduction_spin_splitting_coefficient_α_eV_Å": "under 0.05"}, "structure": {"cell": {"a": 4.348, "b": 7.353, "c": 7.343}, "sites": [["Rb", "1a", 0, 0, 0], ["Rb", "1b", 0, 0.5, 0.459], ["Pd", "1c", 0.5, 0, 0.4817], ["Br", "2h", 0.5, 0.2353, 0.7164], ["Cl", "2h", 0.5, 0.2245, 0.2565]], "relaxed_in": "r²SCAN+rVV10", "starting_structure": "a calculated one from the Open Quantum Materials Database"}, "ground_state": {"method": "r²SCAN+rVV10", "program": "dft", "energy_above_hull_meV_per_atom": 1, "magnetic_order": "none"}, "notes_on_the_results": {"notes": ["r²SCAN's gap with the coupling, 1.55 eV, is well under HSE06's with spin–orbit coupling, 2.75, which can make the spin splittings many times too large.", "Without the coupling, neither edge is a threefold level that lies clear of the other bands, so no split-off energy is given.", "Spins at the valence edge: the band's two branches lie 13 meV apart. The edge lies 0.071 Å⁻¹ from the zone-boundary point k = (0, 0.5, 0.5), where time reversal makes them meet, and 2.8 meV higher than the band there. Near that point they part by 2αk, with a linear coefficient α of 0.09 eV Å along [0 1 0] and next to nothing across it. The spins keep mostly to one axis, along [1 0 0]. Their component along it makes up 100% of their squared length, with each direction of k weighted by its splitting squared. Rashba's pattern makes up 50% of the spins' squared length, with the same weights.", "Spins at the conduction edge: the band's two branches lie within 1 meV of each other. Near the zone-boundary point k = (0, 0.5, 0.5) they have no splitting that is linear in k, or one with a coefficient under 0.05 eV Å."]}, "run_times": {"this_property": ["r²SCAN single point, 2 runs (7 atoms): 9 s (54 k-points) and 16 s (160 k-points) on 4 vCPUs (Intel Xeon).", "r²SCAN single point with band energies, 2 runs (7 atoms, 54 k-points): 14 s (bands at 11 k-points) and 23 s (bands at 68 k-points) on 4 vCPUs (Intel Xeon).", "r²SCAN+SOC single point with band energies (7 atoms, 54 k-points, with a search for the band edges over many further k-points): 26 s on 16 vCPUs (Intel Xeon).", "Together these used 11 vCPU-minutes."]}}